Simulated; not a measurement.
{"property": "capture of carriers at a defect's level", "host": "wurtzite ZnO", "formula": "ZnO", "space_group": "P6_3mc", "defect": "Sb on a site of Zn", "symbol": "Sb_Zn", "level": "(+3/+2)", "method": "Every value is calculated by DFT, and not measured, in our plane-wave PAW DFT code. Each is under its method's name: the screened hybrid HSE06; DD-r²SCAN, which is r²SCAN with a share of 1/ε∞ = 0.229 of unscreened exact exchange; the middle-range hybrid HISS; or plain r²SCAN, whose gap is too narrow. The cell has 140 sites, on r²SCAN's lattice, with one mean-value k-point and smooth cutoffs centred on 510 eV (HSE06 and HISS) and 540 eV (DD-r²SCAN and r²SCAN). Each charge's start came from a search of many sites, shapes and spins in r²SCAN and HSE06. HSE06 relaxed those starts. To find two states that a downhill path joins, one charge's structure is then given the other charge and relaxed. Each method relaxed both states at those spins, and followed each along the line through the minima, with closed shells kept unpolarised. Lower electronic states were searched for at both minima's structures, and not at the other points. The points take a looser SCF tolerance than the default, which moved a test's energy by under 0.2 meV. Where the carrier leaves its orbital on the defect, the difference of the two curves is extended as a straight line. Levels have Kumagai and Oba's correction (Phys. Rev. B 89, 195205), and count from that method's own band edges. The ions beyond the cell are added, as a second vibration that a point charge displaces, to the relaxation energies, Huang–Rhys factors, light, barriers and cross-sections. Cross-sections follow Alkauskas, Yan and Van de Walle (Phys. Rev. B 90, 075202), on each method's anharmonic curves. All take HSE06's electron–phonon coupling with the bands within 26 meV of the edge, uncorrected for the cell's charge, and a point charge's Sommerfeld factor at HSE06's harmonic mean mass. That analysis is by our own code. There is no spin–orbit coupling, dispersion term, vibrational entropy or narrowing of the gap by vibrations.", "lab_check": {"result": "This kind missed most of the marks that were set before it was compared with measurements. Only its levels passed. The figures are HSE06's, mostly for Si, Ge and GaN, and no gate oxide or silicon nitride was checked.", "levels": "Passed in HSE06 and DD-r²SCAN, and missed in the other two. 55 of 57 were found, and missed by 0.13 eV on average (10% of the gap), and by up to 0.67. DD-r²SCAN's missed by 0.13, HISS's by 0.18 and r²SCAN's by 0.28. Differences within a host missed by 0.14 eV, which is 90% of their mean size, though those over 0.2 eV had the right sign in 93% of pairs. The only three in oxides (Ga₂O₃ and ZnO) were all about 0.4 eV too shallow (34 to 71% of their depth). HSE06's gaps of GaN and AlN are 8% too narrow, and the other hybrids' 5 to 16% too wide. Oxides' gaps may be further off.", "relaxation_energies": "Missed. 20 were too large by 0.17 eV on average (53% of the measured mean), as an offset and not a factor, and the other hybrids' were larger still. In GaN about 0.07 eV of that comes from how the measured ones are defined. Changes within a host were good to 28%, and those over 0.1 eV had the right sign in 96% of pairs. Ten phonon energies were 37% too low, largely as they leave out the ions beyond the cell.", "light": "Missed. All 16 energies were too low, by 0.45 eV on average (17%; DD-r²SCAN's missed by 12% and HISS's by 11%) and by up to 1.3 in ZnO, though changes over 0.2 eV within a host all had the right sign. Ten widths in GaN were within 11% on average, but their order was unreliable.", "cross_sections": "Missed badly. 30 of 44 got a value. The 16 that release under three times their relaxation energy were off by a median factor of 10, and by up to 10⁵. The other 14 were off by a median factor of about 6,000, and by up to 10¹⁰ or more, nearly all too low, as were all 7 at attractive centres.", "barriers": "Missed. The cross-sections' own had a value for only 11, which missed by 0.02 eV on average, or as much as their size. Of the 16 classical barriers on the curves, 8 were under 0.1 eV, and the rest were 0.12 to 2.3 eV. So a high barrier or a small cross-section here doesn't show that the real capture is slow."}, "known_error": "A random sample, of 69 levels of 25 defects, was repeated in HSE06 in a cell about twice as large, at one k-point. In gaps over 2 eV the levels moved by 0.3% of the gap on average, the relaxation energies by 1.5% of their mean and the barriers by 5% of theirs. In narrower gaps those were 1.3%, 7% and 27%, the last mostly in a few cases. Cross-sections typically moved under twofold, but at worst by over 10⁵ (in Ge). By the later, fuller set of those repeats, about one in nine distances between the minima, and one in seven Huang–Rhys factors, moved by 10% or more. Searching 26 crossings in all coordinates changed their barriers by about 20% of their mean, and lowered 5 by over 0.1 eV. In a small cell, VASP's HSE06 repeated 172 sums of the two relaxation energies to 0.3% of their mean in the wider gaps, and to 0.5% in the narrower. In one more it ended in another electronic state, and was 55% higher. A barrier that rests on an extended curve is rough. Searching 47 defects again, with three times the random moves, found a state that was over 0.1 eV lower at 5 of their 154 stable charges (3%), all in oxides.", "definitions": "Q is the mass-weighted distance along the straight line from the higher charge's minimum (x = 0) to the lower's (x = 1). A charge's relaxation energy is its energy at the other's structure above its own minimum. Its phonon energy is from the cell's curvature along Q about that minimum, and its Huang–Rhys factor counts the phonons in its relaxation. A barrier on the curves is the least classical energy at which the two states meet, with the carrier at its band's edge. Tunnelling or a crossing off the line can make a real activation energy far lower, and a repulsive centre's field adds to it. Marcus's is (released − λ)²/4λ, for the mean relaxation energy λ, where the two are within twofold. A capture is inverted if it releases more than the final charge's relaxation energy. Light's energies are vertical ones, between the level and that band's edge. They're given where they lie in the gap and both charges keep the carrier on the defect, and don't show that it glows. A width is at half height, for a Gaussian. It takes one vibration along the line for all those in the cell, and so is narrower than they would give wherever soft and stiff ones both take part. A cross-section is for direct capture by many phonons alone, into one final structure, and is the coefficient over √(3kT/m), with the density-of-states mass. It leaves out capture through excited or hydrogen-like states, other vibrations, Auger capture and light, so a real one can be far larger. The carrier is taken to be in its band, though many oxides trap holes by themselves. A host's atom between the sites, with an empty site beside it, has sometimes just swung aside by about 1 Å, with its bonds whole. A small v is a vacancy.", "notes_with_values_in_HSE06_unless_they_name_another_method": ["Some of these results are doubtful; see the notes after them."], "band_gap_eV": {"HSE06": 2.54, "DD-r²SCAN": 3.35, "HISS": 3.46, "r²SCAN": 1.26}, "level_above_valence_band_eV": {"HSE06": 1.81, "DD-r²SCAN": 2.31, "HISS": 2.53, "r²SCAN": 0.78}, "distance_between_the_minima_u½Å": {"HSE06": 1.69, "DD-r²SCAN": 1.72, "HISS": 1.76, "r²SCAN": 1.63}, "longest_move_of_an_atom_Å": {"HSE06": 0.16, "DD-r²SCAN": 0.19, "HISS": 0.2, "r²SCAN": 0.15}, "part_of_each_relaxation_energy_from_ions_beyond_the_cell_eV": 0.21, "states": [{"charge": 3, "net_spin_μB": 0, "structure_in_HSE06": "One Sb lies 0.31 Å from a 4-fold site of Zn, with 5 O at 1.91 to 2.07 Å. Of the host's other atoms, these have drawn apart: O–Zn from 1.98 to 3.32 Å.", "relaxation_energy_eV": {"HSE06": 1.0, "DD-r²SCAN": 1.13, "HISS": 1.27, "r²SCAN": 0.79}, "phonon_energy_meV": {"HSE06": 52, "DD-r²SCAN": 55, "HISS": 58, "r²SCAN": 47}, "Huang_Rhys_factor": {"HSE06": 18.0, "DD-r²SCAN": 20.0, "HISS": 21.0, "r²SCAN": 16.0}}, {"charge": 2, "net_spin_μB": 1, "structure_in_HSE06": "One Sb lies on a 4-fold site of Zn, with 5 O at 2.00 to 2.19 Å. Of the host's other atoms, these have drawn apart: O–Zn from 1.98 to 3.14 Å.", "relaxation_is_a_rough_one_from_an_extended_curve_in": "HSE06, DD-r²SCAN, HISS and r²SCAN", "relaxation_energy_eV": {"HSE06": 0.67, "DD-r²SCAN": 0.76, "HISS": 0.88, "r²SCAN": 0.51}, "phonon_energy_meV": {"HSE06": 37, "DD-r²SCAN": 40, "HISS": 43, "r²SCAN": 30}, "Huang_Rhys_factor": {"HSE06": 15.0, "DD-r²SCAN": 17.0, "HISS": 18.0, "r²SCAN": 13.0}}], "electron_capture": {"reaction": "Sb_Zn(+3) + e⁻ → Sb_Zn(+2)", "centre": "attractive", "energy_released_eV": {"HSE06": 0.74, "DD-r²SCAN": 1.04, "HISS": 0.93, "r²SCAN": 0.48}, "barrier_rests_on_an_extended_curve_in": "HSE06, DD-r²SCAN, HISS and r²SCAN", "barrier_on_the_curves_eV": {"HSE06": 0.0, "DD-r²SCAN": 0.03, "HISS": 0.0, "r²SCAN": 0.0}, "Marcus's_barrier_eV": {"HSE06": 0.0, "DD-r²SCAN": 0.0, "HISS": 0.0, "r²SCAN": 0.01}, "absorbed_light_that_frees_the_carrier_eV": {"HSE06": 1.74, "DD-r²SCAN": 2.17, "HISS": 2.2}, "doubts_on_the_cross_section": "A value over 1.7e-13 cm² passes what s-wave scattering allows at 300 K, so it only shows that the capture is very fast.", "direct_multiphonon_cross_section_at_300_K_cm²": {"HSE06": 2.3e-11, "DD-r²SCAN": 1.2e-11, "HISS": 2.2e-11, "r²SCAN": 2.3e-11}, "its_range_among_the_hybrids_in_decades": 0.3, "in_HSE06": {"coupling_eV_per_u½Å": 0.48, "coupling_taken_at": "Sb_Zn(+2)", "Sommerfeld_factor_at_300_K": 27.0, "coefficient_at_300_K_cm³_per_s": 0.00054, "cross_section_cm²": {"150 K": 4.8e-11, "450 K": 1.4e-11}, "its_activation_energy_near_300_K_eV": -0.03}}, "hole_capture": {"reaction": "Sb_Zn(+2) + h⁺ → Sb_Zn(+3)", "centre": "repulsive", "energy_released_eV": {"HSE06": 1.81, "DD-r²SCAN": 2.31, "HISS": 2.53, "r²SCAN": 0.78}, "barrier_on_the_curves_eV": {"r²SCAN": 0.0}, "Marcus's_barrier_eV": {"HSE06": 0.28, "DD-r²SCAN": 0.5, "HISS": 0.5, "r²SCAN": 0.01}, "emitted_light_eV": {"HSE06": 0.81, "DD-r²SCAN": 1.18, "HISS": 1.27}, "its_width_at_0_K_eV": {"HSE06": 0.56, "DD-r²SCAN": 0.6, "HISS": 0.64}, "doubts_on_the_cross_section": "The coupling along the line is very weak, as it is where symmetry forbids it, so other vibrations, or a band just past the edge, may carry the capture. A point charge overstates the repulsion of so heavy or weakly screened a carrier.", "direct_multiphonon_cross_section_at_300_K_cm²": {"HSE06": 1.1e-24, "DD-r²SCAN": "under 1e-24", "HISS": "under 1e-24"}, "in_HSE06": {"coupling_eV_per_u½Å": 0.0023, "coupling_taken_at": "Sb_Zn(+2)", "Sommerfeld_factor_at_300_K": 7.1e-06, "coefficient_at_300_K_cm³_per_s": 9.7e-18, "cross_section_cm²": {"150 K": "under 1e-24", "450 K": 1.3e-23}}}, "agreement_between_methods": {"the_level_lies": {"in the gap's upper half": "HSE06, DD-r²SCAN, HISS and r²SCAN"}, "the_lower_barrier_on_the_curves_is": {"the electron's": "HSE06, DD-r²SCAN and HISS", "neither, within 0.05 eV or both too high": "r²SCAN"}, "the_electron's_capture_is": {"inverted": "HSE06, DD-r²SCAN and HISS", "not inverted": "r²SCAN"}, "the_hole's_capture_is": {"inverted": "HSE06, DD-r²SCAN and HISS", "not inverted": "r²SCAN"}, "range_of_λ_among_the_hybrids_as_percent_of_its_mean": 25}, "atoms_in_HSE06": {"orbital_that_takes_the_carrier": "By Löwdin's projections at x = 0.5 and one k-point, which can make like atoms differ, it has 22% on Sb1 (mostly s), 7% on O4 (mostly p), 6% on O1 (mostly p), 6% on O3 (mostly p) and 6% on O2 (mostly p), and 12% on the half of the atoms that is furthest from the defect.", "bonds_and_near_distances_that_change_most_Å_from_+3_to_+2": ["O4–Sb1 1.968 → 2.112", "O5–Sb1 2.068 → 2.192", "O1–Sb1 1.914 → 2.006", "O3–Sb1 1.914 → 2.004", "O2–Sb1 1.914 → 2.003", "Zn1–O4 2.137 → 2.051"], "columns": "atom | place at x = 0, in Å from the defect's middle | move to x = 1, in Å | moments at x = 0 and 1, in μB | Bader charges likewise", "nearest_atoms": ["Sb1 | 0.00 0.00 0.00 | 0.00 0.00 0.02 | 0.00 0.23 | 2.95 2.48", "O1 | 0.00 1.90 -0.21 | 0.00 0.08 -0.07 | 0.00 0.12 | -1.28 -1.28", "O2 | 1.65 -0.95 -0.21 | 0.07 -0.04 -0.07 | 0.00 0.11 | -1.28 -1.28", "O3 | -1.65 -0.95 -0.21 | -0.07 -0.04 -0.07 | 0.00 0.11 | -1.28 -1.28", "O4 | 0.00 0.00 1.97 | 0.00 0.00 0.16 | 0.00 0.12 | -1.29 -1.28", "O5 | 0.00 0.00 -2.07 | 0.00 0.00 -0.10 | 0.00 0.04 | -1.30 -1.31", "Zn1 | 0.00 1.93 2.90 | 0.00 -0.03 0.02 | 0.00 0.01 | 1.32 1.31"]}, "curves_in_HSE06": {"columns": "x | Q in u½Å | the cell's energy in eV above its own minimum, of Sb_Zn(+3) | of Sb_Zn(+2). Brackets mark a point that the curve leaves out, as one charge's electrons are changing their state there or before it, and a dash one that wasn't obtained.", "points": ["-1.51 | -2.56 | 2.626 | (3.093)", "-1.14 | -1.94 | 1.423 | (1.889)", "-0.78 | -1.32 | 0.621 | (1.074)", "-0.40 | -0.68 | 0.157 | (0.570)", "0.00 | 0.00 | 0.000 | (0.291)", "0.25 | 0.42 | 0.055 | (0.186)", "0.50 | 0.85 | 0.213 | 0.097", "0.75 | 1.27 | 0.462 | 0.027", "1.00 | 1.69 | 0.792 | 0.000", "1.58 | 2.68 | 1.816 | 0.175", "2.07 | 3.50 | 2.871 | 0.602", "2.63 | 4.44 | (4.156) | 1.385", "3.25 | 5.50 | – | 2.567"]}, "host_crystal": {"primitive_cell_Å": ["3.2354 0.0000 0.0000", "-1.6177 2.8020 0.0000", "0.0000 0.0000 5.2115"], "supercell_matrix": [[2, 4, -1], [1, -3, -1], [-4, -3, -1]], "nearest_image_Å": 12.4, "means_over_directions_in_r²SCAN": {"optical_permittivity": 4.36, "static_permittivity": 9.08, "mean_longitudinal_optical_phonon_meV": 70}, "masses_of_one_band_and_valley_in_HSE06": {"electron": {"density_of_states": 0.25, "harmonic_mean": 0.25}, "hole": {"density_of_states": 1.7, "harmonic_mean": 0.7}}}, "notes_on_the_results": {"notes_with_values_in_HSE06_unless_they_name_another_method": ["This Sb_Zn(+2) lies 0.14 eV above the lowest that was found at that charge, and so is metastable. The level between the two charges' lowest states is at 1.67 eV from the valence band's edge.", "Sb_Zn(+2) is never the lowest charge (a negative U), by at least 0.15 eV: +3 and +1 are equal at 1.52 eV from the valence band's edge."]}, "run_times": ["HSE06 relaxation and search for lower electronic states in our DFT code, 3 runs (140 atoms): 374 to 453 s each on 32 vCPUs (AMD EPYC, Intel Xeon).", "HSE06 relaxation and search for lower electronic states in our DFT code (140 atoms): 19 s on one H100.", "HSE06 in our DFT code: both charges' relaxations, the points of both curves, and the searches for lower electronic states (140 atoms): 148 s on one H100.", "HSE06 relaxation of the perfect supercell, and band edges in the primitive cell, in our DFT code (140 atoms): 13 s on one H200.", "HSE06 electron–phonon couplings with the band edges in our DFT code (140 atoms): 107 s on one H100.", "DD-r²SCAN in our DFT code: both charges' relaxations, the points of both curves, and the searches for lower electronic states (140 atoms): 223 s on one H100.", "DD-r²SCAN relaxation of the perfect supercell, and band edges in the primitive cell, in our DFT code (140 atoms): 17 s on one H200.", "HISS in our DFT code: both charges' relaxations, the points of both curves, and the searches for lower electronic states (140 atoms): 191 s on one H100.", "HISS relaxation of the perfect supercell, and band edges in the primitive cell, in our DFT code (140 atoms): 26 s on one H200.", "r²SCAN in our DFT code: both charges' relaxations, the points of both curves, and the searches for lower electronic states (140 atoms): 739 s on 32 vCPUs (AMD EPYC 9755).", "r²SCAN relaxation of the perfect supercell, and band edges in the primitive cell, in our DFT code (140 atoms): 12 s on 32 vCPUs (AMD EPYC)."]}